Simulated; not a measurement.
{"formula": "CrRu4Al3", "space_group": "P4/mmm", "property": "magnetic ground state among collinear orders", "method": {"name": "r²SCAN", "program": "dft", "known_error": "On metals of V to Ni other than oxides and halides in our tests, it told rightly whether a magnet has a net moment or is an antiferromagnet in 82 of 96, made strong magnets' net moments 14% too large on average, and gave moments to 13 of 22 that have no magnetic order. Its competing phases and elements may have used any of our builds. Put on one zero, their energies agreed within 0.13 meV per atom in nine of ten, but about one magnetic run in fifty ended in another state."}, "notes": ["The moments are spins alone, and a site's is that within a sphere whose radius is about 0.4 of its atom's shortest bond.", "A label such as Ru1 counts that element's sites, in the structure's order.", "r²SCAN puts the magnetic metals Cr, Fe and Co too low in energy beside many of their compounds, so one that has been made can seem unstable, most of all where that element is among its competing phases.", "Plain r²SCAN's moments in the antiferromagnetic metals that we tested were about right where the measured ones are large, but 1 to 2 μB too high where those are about 2 μB or less. Plain r²SCAN also gives moments, small or large, to many metals that have no magnetic order."], "caution": "Some of these results are doubtful; see the notes after them.", "structure": {"cell": {"a": 2.965, "c": 12.006}, "sites": [["Cr", "1a", 0, 0, 0], ["Ru", "2h", 0.5, 0.5, 0.1232], ["Ru", "2h", 0.5, 0.5, 0.3742], ["Al", "1b", 0, 0, 0.5], ["Al", "2g", 0, 0, 0.2528]], "relaxed_in": "r²SCAN", "starting_structure": "a calculated one from the Alexandria database"}, "values": {"magnetic_order": "antiferromagnetic", "kind_of_order_is_decided_in_this_method": false, "net_moment_μB_per_formula_unit": 0.0, "site_moments_μB": {"Cr": [1.95, -1.95], "Ru1": [0.29, -0.29], "Ru2": [0.05, -0.05]}, "list_of_orders": [{"order": "parallel spins", "energy_meV_per_magnetic_atom": 0}, {"order": "the ground state's order (spins opposed in none of the Cr–Cr pairs at 2.96 Å and all at 12.02 Å)", "energy_meV_per_magnetic_atom": 0.5}, {"order": "spins opposed in 1/4 of the Cr–Cr pairs at 2.96 Å and none at 12.02 Å", "energy_meV_per_magnetic_atom": 23}, {"order": "spins opposed in 1/4 of the Cr–Cr pairs at 2.96 Å and all at 12.02 Å", "energy_meV_per_magnetic_atom": 25}, {"order": "spins opposed in all of the Cr–Cr pairs at 2.96 Å and none at 12.02 Å", "energy_meV_per_magnetic_atom": 104}]}, "ground_state": {"method": "r²SCAN", "program": "dft", "energy_above_hull_meV_per_atom": 14}, "notes_on_the_results": {"notes": ["By their coarse meshes of k-points, the list's energies can be several meV off.", "The magnetic order is undecided, since the lowest states are too close to rank with confidence. One of them has a net moment of 1.4 μB per formula unit, and the values are for another. Spins are parallel out to 11.86 Å, and opposed in all of the Cr–Cr pairs at 12.01 Å and in none at 12.23 Å. The spins form alternating (001) layers, 12.0 Å apart.", "This is the lowest state found from 14 collinear starts. The list's distances and energies, per Cr, are from rougher runs with fewer k-points, on the structure relaxed from parallel spins. With the two compared states relaxed and with the full k-points, this state lies 0.8 meV per Cr below parallel spins. The list leaves out further states, from +25 up."]}}